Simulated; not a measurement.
{"series": "on bare W(110): MoO₂Cl₂ dissociates at its bond to L", "what_changes": "which ligand L reacts", "about": "These values are gathered from the members' own records, and the series may have further members that aren't given here. A pair of members is compared in the methods that have both. The methods disagree on it if two put it in opposite orders, each by more than any stated margin, and it's otherwise too close to tell if one is within that margin. Signs are counted likewise. A percentage is null where the mean size is within the margin. Agreement between methods doesn't show that they're right.", "quantities": [{"quantity": "the reaction energy, in eV", "methods_and_checks": ["Plane-wave PAW DFT on slabs in the DFT code, with no zero-point terms. A learned potential proposed the structures, r²SCAN+rVV10 converged them, and any other method is a single point on those. This sort of step missed our check against measurements. Against 10 barriers from the gas to the dissociation of H₂, CH₄ and NH₃ on elemental metals, derived from experiments, r²SCAN+rVV10 was off by 0.34 eV on average (55% of their mean size), and too low in 9. Of 24 differences over 0.3 eV between those cases, r²SCAN+rVV10 had the right sign in 24, and was off by 0.26 eV (35%) on average. Most of the references are for a rigid face, where ours relaxes. That of H₂ on Ru is on the way in from the gas, where ours is a later saddle. No precursor was checked. RPBE has no dispersion term, so can put a state that dispersion binds, as it does a large adsorbed molecule, far too high. The methods' agreement is therefore also counted without it."], "members": [{"member": "Cl", "note": "Its own record lists a doubt.", "r²SCAN+rVV10": -5.66, "rev-vdW-DF2": -5.06, "RPBE": -3.38}, {"member": "O", "note": "Its own record lists a doubt. A deeper minimum, in which a bond had already parted, isn't counted. Its barrier is out of a deeper well, in which a bond has already changed.", "r²SCAN+rVV10": -5.43, "rev-vdW-DF2": -4.81, "RPBE": -2.9}], "agreement": {"margin": 0.03, "all methods but RPBE": {"on_each_member's_sign": {"agree": 2, "disagree": 0}, "on_each_pair's_order": {"agree": 1, "disagree": 0}}, "all methods": {"on_each_member's_sign": {"agree": 2, "disagree": 0}, "on_each_pair's_order": {"agree": 1, "disagree": 0}}, "rev-vdW-DF2 against r²SCAN+rVV10": {"on_each_member's_sign": {"agree": 2, "disagree": 0}, "on_each_pair's_order": {"agree": 1, "disagree": 0}, "mean_difference": 0.61, "mean_absolute_difference_as_percent_of_the_mean_size": 11.0, "mean_absolute_difference_in_changes_between_members_as_percent_of_their_mean_size": 8.7}, "RPBE against r²SCAN+rVV10": {"on_each_member's_sign": {"agree": 2, "disagree": 0}, "on_each_pair's_order": {"agree": 1, "disagree": 0}, "mean_difference": 2.41, "mean_absolute_difference_as_percent_of_the_mean_size": 43.4, "mean_absolute_difference_in_changes_between_members_as_percent_of_their_mean_size": 108.7}}}]}